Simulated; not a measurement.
{"series": "Loss of a proton from M(IV) with 1 × phosphate, at a net charge of +2", "what_changes": "the element M", "about": "These values are gathered from the members' own records, and the series may have further members that aren't given here. A pair of members is compared in the methods that have both. The methods disagree on it if two put it in opposite orders, each by more than any stated margin, and it's otherwise too close to tell if one is within that margin. Signs are counted likewise. A percentage is null where the mean size is within the margin. Agreement between methods doesn't show that they're right.", "quantities": [{"quantity": "pKa, with 12 outer waters", "methods_and_checks": ["Single points in def2-TZVPD and SMD water, with any CCSD(T) in a local approximation (DLPNO) and near its basis limit, on B3LYP-D4's structures and vibrations of the lowest forms that a learned potential proposed, at 25 °C. Any CCSD(T) has ωB97M-V's outer waters. All methods share their arrangements, which scatter by about 6 kJ/mol a solute, so small differences between members may be chance. Against 183 pKa values of complexes and oxoacids that were measured, or follow from measured constants, ωB97M-V's values with 12 outer waters were 1.6 powers of ten off on average (26% of their mean size), with a mean error of −0.3. The other methods' average misses were: PBE0-D3(BJ) 2.2, r²SCAN-D4 2.6, CCSD(T) 2.1 (on 81). Between like-charged cases that differ only in the ion or the ligand, the 1548 changes were off by 55% of their measured mean size, and 90% of the 1221 of a power of ten or more had the right sign. Within one oxidation state, the 563 changes were off by 80% of their measured mean size, and 85% of the 362 of a power of ten or more had the right sign. The check of ωB97M-V, whose marks were 2 powers of ten, 50% and 85%, was missed. ", {"for": ["Ti"], "about": "The local approximation can err more for a metal's oxo ions than for other species. On seven such reactions it was within 0.04 eV of canonical CCSD(T) for four, and off by 1.0, 2.2 and 2.3 powers of ten for the rest, the last being for HMnO₄'s pKa with no outer waters, which it puts at −2.0 against the canonical −4.3 (about 50% off)."}], "members": [{"member": "Ti", "note": "[TiO(H₃PO₄)(H₂O)₄]²⁺ ⇌ [TiO(H₂PO₄)(H₂O)₄]⁺ + H⁺.", "ωB97M-V": -1.0, "PBE0-D3(BJ)": -1.6, "r²SCAN-D4": -2.2, "CCSD(T)": -0.3}, {"member": "Zr", "note": "[Zr(H₂PO₄)(OH)(H₂O)₆]²⁺ ⇌ [Zr(HPO₄)(OH)(H₂O)₄]⁺ + 2 H₂O + H⁺.", "ωB97M-V": -0.7, "PBE0-D3(BJ)": -5.0, "r²SCAN-D4": -3.6}, {"member": "Hf", "note": "[Hf(HPO₄)(H₂O)₆]²⁺ ⇌ [Hf(HPO₄)(OH)(H₂O)₄]⁺ + H₂O + H⁺.", "ωB97M-V": 1.6, "PBE0-D3(BJ)": -1.8, "r²SCAN-D4": -0.9, "CCSD(T)": 0.2}], "agreement": {"margin": 0.5, "all methods": {"on_each_member's_sign": {"agree": 1, "disagree": 1, "too_close_to_tell": 1}, "on_each_pair's_order": {"agree": 1, "disagree": 0, "too_close_to_tell": 2}}, "PBE0-D3(BJ) against ωB97M-V": {"on_each_member's_sign": {"agree": 2, "disagree": 1}, "on_each_pair's_order": {"agree": 1, "disagree": 0, "too_close_to_tell": 2}, "mean_difference": -2.77, "mean_absolute_difference_as_percent_of_the_mean_size": 251.5, "mean_absolute_difference_in_changes_between_members_as_percent_of_their_mean_size": 142.3}, "r²SCAN-D4 against ωB97M-V": {"on_each_member's_sign": {"agree": 2, "disagree": 1}, "on_each_pair's_order": {"agree": 2, "disagree": 0, "too_close_to_tell": 1}, "mean_difference": -2.2, "mean_absolute_difference_as_percent_of_the_mean_size": 200.0, "mean_absolute_difference_in_changes_between_members_as_percent_of_their_mean_size": 65.4}, "CCSD(T) against ωB97M-V": {"on_each_member's_sign": {"agree": 0, "disagree": 0, "too_close_to_tell": 2}, "on_each_pair's_order": {"agree": 0, "disagree": 0, "too_close_to_tell": 1}, "mean_difference": -0.35, "mean_absolute_difference_as_percent_of_the_mean_size": 80.8, "mean_absolute_difference_in_changes_between_members_as_percent_of_their_mean_size": 80.8}}}, {"quantity": "pKa, with no outer waters", "methods_and_checks": ["Single points in def2-TZVPD and SMD water, with any CCSD(T) in a local approximation (DLPNO) and near its basis limit, on B3LYP-D4's structures and vibrations of the lowest forms that a learned potential proposed, at 25 °C. Each species' form was chosen by ωB97M-V, allowing for outer waters, and so needn't be its lowest without them, or in another method. Against 184 pKa values of complexes and oxoacids that were measured, or follow from measured constants, ωB97M-V's values with no outer waters were 3.7 powers of ten off on average (61% of their mean size), with a mean error of −1.6. The other methods' average misses were: PBE0-D3(BJ) 3.7, r²SCAN-D4 3.6, LC-ωPBE-D3(BJ) 3.8, CCSD(T) 4.3 (on 98). Between like-charged cases that differ only in the ion or the ligand, the 1583 changes were off by 91% of their measured mean size, and 87% of the 1256 of a power of ten or more had the right sign. Within one oxidation state, the 564 changes were off by 118% of their measured mean size, and 85% of the 363 of a power of ten or more had the right sign. The check of ωB97M-V, whose marks were 2 powers of ten, 50% and 85%, was missed. ", {"for": ["Ti"], "about": "The local approximation can err more for a metal's oxo ions than for other species. On seven such reactions it was within 0.04 eV of canonical CCSD(T) for four, and off by 1.0, 2.2 and 2.3 powers of ten for the rest, the last being for HMnO₄'s pKa with no outer waters, which it puts at −2.0 against the canonical −4.3 (about 50% off)."}], "members": [{"member": "Ti", "note": "[TiO(H₃PO₄)(H₂O)₄]²⁺ ⇌ [TiO(H₂PO₄)(H₂O)₄]⁺ + H⁺.", "ωB97M-V": -7.9, "PBE0-D3(BJ)": -5.5, "r²SCAN-D4": -6.8, "LC-ωPBE-D3(BJ)": -5.1, "CCSD(T)": -5.6}, {"member": "Zr", "note": "[Zr(H₂PO₄)(OH)(H₂O)₆]²⁺ ⇌ [Zr(HPO₄)(OH)(H₂O)₄]⁺ + 2 H₂O + H⁺.", "ωB97M-V": -6.6, "PBE0-D3(BJ)": -5.2, "r²SCAN-D4": -4.9, "LC-ωPBE-D3(BJ)": -5.6}, {"member": "Hf", "note": "[Hf(HPO₄)(H₂O)₆]²⁺ ⇌ [Hf(HPO₄)(OH)(H₂O)₄]⁺ + H₂O + H⁺.", "ωB97M-V": -5.2, "PBE0-D3(BJ)": -3.7, "r²SCAN-D4": -3.8, "LC-ωPBE-D3(BJ)": -3.4, "CCSD(T)": -4.9}], "agreement": {"margin": 0.5, "all methods": {"on_each_member's_sign": {"agree": 3, "disagree": 0}, "on_each_pair's_order": {"agree": 2, "disagree": 0, "too_close_to_tell": 1}}, "PBE0-D3(BJ) against ωB97M-V": {"on_each_member's_sign": {"agree": 3, "disagree": 0}, "on_each_pair's_order": {"agree": 2, "disagree": 0, "too_close_to_tell": 1}, "mean_difference": 1.77, "mean_absolute_difference_as_percent_of_the_mean_size": 26.9, "mean_absolute_difference_in_changes_between_members_as_percent_of_their_mean_size": 37.0}, "r²SCAN-D4 against ωB97M-V": {"on_each_member's_sign": {"agree": 3, "disagree": 0}, "on_each_pair's_order": {"agree": 3, "disagree": 0}, "mean_difference": 1.4, "mean_absolute_difference_as_percent_of_the_mean_size": 21.3, "mean_absolute_difference_in_changes_between_members_as_percent_of_their_mean_size": 22.2}, "LC-ωPBE-D3(BJ) against ωB97M-V": {"on_each_member's_sign": {"agree": 3, "disagree": 0}, "on_each_pair's_order": {"agree": 2, "disagree": 0, "too_close_to_tell": 1}, "mean_difference": 1.87, "mean_absolute_difference_as_percent_of_the_mean_size": 28.4, "mean_absolute_difference_in_changes_between_members_as_percent_of_their_mean_size": 66.7}, "CCSD(T) against ωB97M-V": {"on_each_member's_sign": {"agree": 2, "disagree": 0}, "on_each_pair's_order": {"agree": 1, "disagree": 0}, "mean_difference": 1.3, "mean_absolute_difference_as_percent_of_the_mean_size": 19.8, "mean_absolute_difference_in_changes_between_members_as_percent_of_their_mean_size": 74.1}}}]}